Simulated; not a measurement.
{"formula": "Sr3SnSe4", "space_group": "Pmm2", "property": "spin–orbit splittings at the band edges", "method": {"name": "r²SCAN with spin–orbit coupling", "program": "dft", "known_error": "In our tests on 11 semiconductors with no atom heavier than tellurium, r²SCAN's split-off energies were typically 5% under the measured ones (in Carrier and Wei, arXiv:cond-mat/0403409), while its gaps are usually too narrow, and its spin splittings have had only one test against measurement (Sakano et al., arXiv:1205.3005)."}, "notes": ["The bands, and so the gap, were made self-consistent with spin–orbit coupling, with no atom moved.", "The ground state's gap with the coupling is from another run, whose band edges were sought in another way.", "Coordinates of k are in the reciprocal axes of the conventional cell."], "caution": "The crystal's structure or ground state is in some doubt; see the notes after the results.", "values": {"r²SCAN_gap_without_the_coupling_eV": 0.9, "r²SCAN_gap_with_the_coupling_eV": 0.83, "valence_top_at": "near k = (0.02, 0.49, 0.5)", "conduction_bottom_at": "near k = (0.03, 0.01, 0.5)", "valence_spin_splitting_meV": 28, "valence_spin_splitting_coefficient_α_eV_Å": 0.64, "conduction_spin_splitting_meV": 100, "conduction_spin_splitting_coefficient_α_eV_Å": 1.4}, "structure": {"cell": {"a": 4.365, "b": 12.399, "c": 4.412}, "sites": [["Sr", "1a", 0, 0, 0], ["Sr", "2h", 0.5, 0.2528, 0.4968], ["Sn", "1b", 0, 0.5, 0.014], ["Se", "1c", 0.5, 0, 0.4998], ["Se", "1d", 0.5, 0.5, 0.4311], ["Se", "2g", 0, 0.2526, 0.9985]], "relaxed_in": "r²SCAN+rVV10", "starting_structure": "a calculated one from the Open Quantum Materials Database"}, "ground_state": {"method": "r²SCAN+rVV10", "program": "dft", "energy_above_hull_meV_per_atom": 20, "magnetic_order": "none"}, "notes_on_the_results": {"notes": ["Without the coupling, neither edge is a threefold level that lies clear of the other bands, so no split-off energy is given.", "Spins at the valence edge: the band's two branches lie 28 meV apart. The edge lies 0.023 Å⁻¹ from the zone-boundary point k = (0, 0.5, 0.5), where time reversal makes them meet, and 7.1 meV higher than the band there. Near that point they part by 2αk, with a linear coefficient α of 0.64 eV Å along [1 0 0] and next to nothing across it. The spins keep mostly to one axis, along [0 1 0]. Their component along it makes up 100% of their squared length, with each direction of k weighted by its splitting squared. Rashba's pattern makes up 50% of the spins' squared length, with the same weights.", "Spins at the conduction edge: the band's two branches lie 105 meV apart. The edge lies 0.041 Å⁻¹ from the zone-boundary point k = (0, 0, 0.5), where time reversal makes them meet, and 34 meV lower than the band there. Near that point they part by 2αk, with a linear coefficient α of 1.41 eV Å along [1 0 0] and next to nothing across it. The spins keep mostly to one axis, along [0 1 0]. Their component along it makes up 100% of their squared length, with each direction of k weighted by its splitting squared. Rashba's pattern makes up 49% of the spins' squared length, with the same weights.", "The remaining notes are on the crystal's structure and ground state.", "At its size, the gap in r²SCAN+rVV10 is typically 20 to 40% too narrow, by our tests, and can be under half the real one."]}, "run_times": {"this_property": ["r²SCAN single point, 2 runs (8 atoms): 9 s (36 k-points) and 15 s (144 k-points) on 4 vCPUs (AMD EPYC).", "r²SCAN single point with band energies (8 atoms, 100 k-points, bands at 118 k-points): 17 s on 16 vCPUs (AMD EPYC).", "r²SCAN single point with band energies (8 atoms, 100 k-points, bands at 16 k-points): 22 s on 4 vCPUs (AMD EPYC).", "r²SCAN+SOC single point with band energies (8 atoms, 72 k-points, with a search for the band edges over many further k-points): 63 s on 16 vCPUs (AMD EPYC).", "Together these used 24 vCPU-minutes."]}}